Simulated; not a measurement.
{"formula": "Ba2Ru3O10", "space_group": "C2/m", "property": "dielectric response", "method": {"name": "PBEsol+U (U = 3.5 eV on Ru) perturbation theory, at 0 K", "program": "dft", "known_error": "In our tests of PBEsol on magnetic insulators, nearly all with a U, the electronic permittivity was typically 17% above the measured one (17 crystals, whose mean errors ran from 5 to 40%), and the static one typically 15% off, mostly too high, and at worst by about 43% (19, many measured at room temperature), but no tested crystal had a moment on a 4d or 5d metal."}, "notes": ["HSE06, or a U, can also open a gap in a crystal that is really a metal, and an insulator's response then doesn't apply to it.", "The remaining notes are on the crystal's structure and ground state.", "Without a U, r²SCAN can turn an insulating oxide or halide with moments into a metal.", "r²SCAN can give a metal moments that are too large, or that the real one lacks, and can choose the wrong order."], "caution": "Some of these results are doubtful; see the notes after them.", "structure": {"cell": {"a": 18.344, "b": 5.856, "c": 7.826, "beta": 112.14}, "sites": [["Ba", "4i", 0.1117, 0, 0.7279], ["Ba", "4i", 0.2133, 0, 0.2988], ["Ru", "4g", 0, 0.2603, 0], ["Ru", "4i", 0.3189, 0, 0.9822], ["Ru", "4i", 0.4184, 0, 0.5259], ["O", "4e", 0.25, 0.25, 0], ["O", "4h", 0, 0.2951, 0.5], ["O", "4i", 0.0198, 0, 0.1616], ["O", "4i", 0.269, 0, 0.7324], ["O", "4i", 0.3633, 0, 0.2625], ["O", "4i", 0.4747, 0, 0.8042], ["O", "8j", 0.1082, 0.2657, 0.0191], ["O", "8j", 0.1367, 0.2599, 0.4566]], "relaxed_in": "r²SCAN", "starting_structure": "a calculated one from the Alexandria database"}, "values": {"static_permittivity": null, "electronic_permittivity": null, "ionic_permittivity": null, "refractive_index": null, "principal_refractive_indices": null, "birefringence": null, "reflectance_below_the_gap": null, "electronic_polarisability_Å3_per_formula_unit": null, "static_permittivity_tensor": null, "electronic_permittivity_tensor": null, "born_charges_e": null, "infrared_active_frequencies_cm-1": null, "permittivity_that_each_adds": null, "other_optical_frequencies_cm-1": null, "highest_polar_longitudinal_frequency_cm-1": null}, "ground_state": {"method": "r²SCAN", "program": "dft", "energy_above_hull_meV_per_atom": 24, "magnetic_order": "ferrimagnetic"}, "notes_on_the_results": {"notes": ["No permittivity is given. In r²SCAN the gap is under 0.3 eV, so the crystal was relaxed again in PBEsol+U, with a U of 3.5 eV on Ru. These results are for that crystal, and the structure that is given is the one from which it began. The new cell is 2.0% smaller. In PBEsol+U the crystal has no gap, so it screens a steady field completely.", "The crystal has no gap in r²SCAN, and a separate run found one of 0.40 eV in HSE06.", "The remaining notes are on the crystal's structure and ground state.", "In its magnetic order, a distortion strains the crystal by up to 0.5% and shifts atoms by up to 0.08 Å, which is averaged out in the structure that is given.", "The ground state leaves out spin–orbit coupling, which is strong on Ru, and can change or remove the moments, and with them the order and any gap."]}, "run_times": {"this_property": ["PBEsol+U single point, 8 runs (60 atoms, spin-polarised): from 19 s (18 k-points) to 4.2 min (5×5×5 k-mesh) on 16 vCPUs, summing to 9.2 min.", "PBEsol+U search for the lowest filling of the orbitals (60 atoms, 8 k-points, spin-polarised, light settings): 1.7 min on 16 vCPUs (Intel Xeon).", "PBEsol+U relaxation (60 atoms, 4×4×4 k-mesh, spin-polarised, 14 steps): 8.9 min on 16 vCPUs (Intel Xeon).", "PBEsol+U single point with band energies (60 atoms, 5×5×5 k-mesh, bands at 202 k-points, spin-polarised): 6.5 min on 16 vCPUs (Intel Xeon).", "Together these used 7.0 vCPU-hours."]}}